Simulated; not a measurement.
{"material": "amorphous Si₆₇Li₃₃ oxide", "nominal_atomic_percent": {"Li": 13.17, "O": 60.08, "Si": 26.75}, "how_its_cells_were_made": "The learned potential PET-MAD-S 1.6 cooled 6 melts of about 99 atoms (starting temperature 4000 to 4400 K) at 110 to 120 K/ps, with its pressure corrected to DFT's, to 45% of their starting temperature, and then to 300 K in a few ps. VASP, in r²SCAN+rVV10 without spin, then relaxed each glass's atoms and volume at 0 K. Springs kept the hot anions from pairing. So fast a quench leaves more disorder than a real glass has, and the composition may really crystallise or unmix.", "cell": "Number 2 of 6. One cell's values scatter about the glass's.", "atoms_in_the_cell": {"Li": 12, "O": 58, "Si": 26}, "structure": {"method": "A learned potential's quench, last relaxed in r²SCAN+rVV10 by our DFT code.", "cubic_cell_side_angstrom": 10.764, "positions_angstrom": {"Li": [[0.64, 6.67, 5.55], [2.29, 7.73, 8.9], [5.93, 8.23, 4.88], [7.66, 3.03, 2.98], [2.83, 5.52, 3.46], [1.39, 5.7, 0.62], [2.03, 4.65, 6.4], [4.92, 8.99, 7.32], [6.08, 0.96, 7.13], [5.85, 3.39, 7.88], [2.6, 10.21, 8.97], [9.8, 4.6, 4.08]], "O": [[7.72, 7.9, 5.85], [4.07, 8.9, 9.08], [10.67, 3.09, 8.1], [7.95, 8.74, 1.02], [2.31, 2.68, 6.2], [1.9, 8.5, 4.05], [6.53, 9.91, 7.06], [4.58, 2.0, 7.63], [2.68, 5.94, 5.2], [10.18, 10.72, 1.21], [6.27, 0.75, 4.54], [0.53, 5.42, 6.95], [8.52, 2.0, 4.54], [2.51, 5.99, 9.98], [0.07, 1.09, 9.8], [9.68, 6.27, 4.76], [8.7, 8.24, 3.43], [8.52, 10.32, 5.43], [0.37, 9.13, 5.93], [1.79, 1.02, 1.67], [9.07, 7.47, 9.89], [4.41, 8.04, 5.79], [3.2, 3.35, 1.89], [8.06, 10.75, 2.84], [6.23, 8.91, 2.99], [3.43, 6.44, 7.63], [5.19, 5.5, 5.9], [2.83, 3.96, 8.22], [8.62, 10.43, 10.01], [9.07, 2.27, 0.43], [9.04, 5.22, 8.35], [1.81, 6.5, 2.25], [7.25, 2.45, 7.0], [3.83, 8.18, 2.41], [0.64, 3.41, 1.32], [1.54, 9.15, 1.56], [5.18, 7.04, 0.01], [6.97, 6.35, 4.06], [4.97, 4.96, 9.16], [4.86, 4.78, 3.41], [6.74, 8.64, 9.48], [9.08, 3.98, 2.45], [9.29, 3.92, 6.05], [9.8, 4.96, 0.07], [1.07, 9.2, 8.49], [4.42, 0.02, 2.77], [9.18, 9.17, 7.66], [10.66, 0.55, 7.26], [6.95, 3.86, 4.75], [5.65, 2.41, 2.51], [1.51, 2.55, 3.74], [0.33, 10.49, 3.53], [2.17, 0.24, 5.18], [7.31, 5.52, 10.27], [2.09, 1.44, 8.43], [3.97, 1.98, 4.4], [5.41, 4.49, 0.9], [5.18, 9.58, 0.61]], "Si": [[7.98, 3.03, 5.75], [4.76, 3.75, 2.15], [1.77, 2.58, 2.12], [1.19, 9.78, 4.71], [10.74, 9.66, 7.44], [0.79, 10.52, 1.98], [10.12, 4.47, 7.37], [2.43, 1.8, 4.87], [3.1, 2.47, 7.66], [6.0, 5.16, 4.56], [9.77, 3.65, 1.08], [0.45, 1.61, 8.34], [8.18, 8.83, 10.18], [5.23, 8.55, 10.11], [7.79, 9.16, 2.52], [9.58, 0.77, 10.73], [3.88, 6.57, 6.05], [3.38, 5.36, 8.84], [4.88, 9.34, 2.17], [7.9, 0.53, 4.36], [5.1, 1.24, 3.55], [5.73, 5.55, 10.48], [2.21, 7.99, 2.53], [8.39, 7.11, 4.56], [7.93, 9.34, 6.61], [8.84, 5.84, 9.83]]}}, "density": {"method": "The volume that VASP's r²SCAN+rVV10 gave after the learned potential's quench.", "known_error": "It was 4% from the measured density (root mean square) in 45 oxide glasses and dense films.", "g_per_cm3": 2.32}, "thermal_conductivity": {"method": "Calculated by the harmonic theory of Allen and Feldman, in r²SCAN+rVV10 without spin, by our plane-wave PAW DFT code. That relaxed the cell's atoms again at its volume, to 0.003 eV/Å, and found its force constants by perturbation theory, at 500 eV and Γ. They were interpolated to 4×4×4 wavevectors, with the long-ranged forces of the Born charges. A mode's diffusivity sums its couplings to the others by the heat flux, and we gave that sum's delta function a Gaussian's standard deviation of 1.5 meV, which is four spacings of the lower half of the modes. The modes have Bose–Einstein statistics, and the structure is frozen at every temperature. Anharmonicity, the long free paths of sound waves, any electrons' heat and a film's interfaces are left out.", "known_error": "It usually reads low, and it failed its check on films. For about 55 bulk oxide glasses at room temperature, it gave a median 0.8 of the measured value, and 0.65 to 1.1 for eight in ten. About a quarter of those were measured as diffusivities, which we multiplied by our own heat capacities. For 19 oxide and nitride films the median was 0.8 too, but that range was 0.5 to 1.6, and it predicted the changes between one laboratory's films no better than assuming none. In–Zn and In–Ga–Zn oxides read 0.45 to 0.75, and no oxide of Hf or Zr could be checked. Other temperatures are nearly unchecked, and the cold values can be much lower still, as Si₃N₄'s was at 100 K.", "at_300_k_w_per_m_k": 0.935, "along_x_y_and_z_at_300_k_w_per_m_k": [0.903, 0.982, 0.921], "by_temperature_w_per_m_k": {"100 K": 0.436, "150 K": 0.626, "200 K": 0.762, "250 K": 0.861, "300 K": 0.935, "400 K": 1.04, "500 K": 1.1, "600 K": 1.14}}, "dielectric_response": {"method": "Perturbation theory in r²SCAN+rVV10 by our DFT code, on a shifted 2×2×2 mesh, with the ions' part from the harmonic modes at Γ. One soft mode can dominate that part in a cell.", "known_error": "These weren't themselves checked against measurements. In 356 oxide cells both constants were a median 2% above those of a method in VASP, whose static constant erred by about 25% against measured oxides. That one was 1.6 to 1.8 times too high for five of nine films with much La or Zr, and only 0.4 to 0.6 of the four highest measured constants, those of Nb₂O₅, SrTa₂O₆, LaLuO₃ and a bismuth borate.", "electronic_dielectric_constant": 2.29, "static_dielectric_constant": 5.03, "mean_born_charges_e": {"Li": 1.04, "O": -1.63, "Si": 3.15}}, "run_times": ["r²SCAN+rVV10 relaxation, perturbation theory with a field and Allen–Feldman sums in our DFT code (96 atoms): 265 s on 16 vCPUs (AMD EPYC)."]}